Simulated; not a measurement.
{"formula": "ScNbCo2Sb2", "space_group": "Pmn2_1", "property": "band gap under pressure", "method": {"name": "r²SCAN, from cells of slightly less and more volume with the shape and atoms relaxed, at 0 K", "program": "dft", "known_error": "In our tests of r²SCAN on nine mostly stiff crystals without moments, the gap's dE/d ln V was on average 1.0 eV from the measured one and its dE/dP 7 meV per GPa, though a soft crystal's error per GPa can be many times that."}, "notes": ["The slopes leave out spin–orbit coupling, which can change them.", "The remaining notes are on the crystal's structure and ground state.", "r²SCAN puts the magnetic metals Cr, Fe and Co too low in energy beside many of their compounds, so one that has been made can seem unstable, most of all where that element is among its competing phases."], "caution": "Some of these results are doubtful; see the notes after them.", "values": {"gap_slope_with_pressure_meV_per_GPa": 2.2, "gap_slope_with_log_volume_eV": -0.32, "least_direct_gap_slope_with_log_volume_eV": -0.62, "hydrostatic_bulk_modulus_GPa": 142}, "structure": {"cell": {"a": 4.23, "b": 8.453, "c": 5.98}, "sites": [["Sc", "2a", 0, 0.1239, 0], ["Nb", "2a", 0, 0.6253, 0.0172], ["Co", "2a", 0, 0.3851, 0.2729], ["Co", "2a", 0, 0.86, 0.2432], ["Sb", "2a", 0, 0.123, 0.4998], ["Sb", "2a", 0, 0.6274, 0.5187]], "relaxed_in": "r²SCAN", "starting_structure": "a calculated one from the Open Quantum Materials Database"}, "ground_state": {"method": "r²SCAN", "program": "dft", "energy_above_hull_meV_per_atom": 10, "band_gap_eV": 0.94, "band_gap_with_spin_orbit_eV": 0.93, "magnetic_order": "none"}, "notes_on_the_results": {"notes": ["With 2% less and more volume (steps of 0.02 in ln V), and the shape and atoms relaxed, the pressure changes by +2.98 and −2.71 GPa, which is a bulk modulus of 142 GPa. Each 1% of volume changes a by 0.33%, b by 0.34% and c by 0.33%.", "The r²SCAN gap changes by +7 meV when squeezed and by −6 meV when stretched, so dE/d ln V is −0.32 eV and dE/dP is 2.2 meV per GPa.", "The least direct gap changes by +13 meV when squeezed and by −12 meV when stretched, so its dE/d ln V is −0.62 eV and its dE/dP is 4.4 meV per GPa.", "A slope of under 1 eV in the volume is within the method's error, so even its sign is unsure.", "The remaining notes are on the crystal's structure and ground state.", "The crystal lies 10 meV per atom above another structure of this formula, one from our own calculations in space group I-42d.", "Without spin–orbit coupling, a narrow gap in r²SCAN of a compound of Sb, Te, Hg or Tl can be too wide as well as too narrow."]}, "run_times": {"this_property": ["r²SCAN relaxation in a fixed cell, 6 runs (12 atoms, 200 k-points): from 16 s (3 steps) to 34 s (4 steps) on 16 vCPUs (AMD EPYC), summing to 2.4 min.", "r²SCAN single point with band energies, 3 runs (12 atoms, 108 k-points, bands at 43 k-points): 27 to 29 s each on 4 vCPUs (AMD EPYC), summing to 84 s.", "Together these used 44 vCPU-minutes."]}}